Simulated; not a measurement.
{"formula": "CuAu2Zn", "space_group": "I-4m2", "property": "Bader charges", "method": {"name": "r²SCAN, with Bader's analysis of the density", "program": "our DFT code", "known_error": "In our tests on over 100 crystals, our DFT code's and VASP's mean charges of an element differed by 0.01 e in the median, and by about 0.3 e at most, in perchlorates, where our DFT code's match a calculation with all the electrons."}, "notes": ["A Bader charge is not an oxidation state: in a salt it's usually smaller, and in an alloy it also counts how the atoms share the space.", "Our own script averages the atoms' charges, and gives any maximum of the density on a bond between two like atoms of a non-metal or metalloid to those atoms.", "Electrons between the atoms, as in an electride, count as an atom's unless the density has a maximum there.", "The values leave out spin–orbit coupling."], "structure": {"cell": {"a": 3.828, "c": 8.263}, "sites": [["Cu", "2a", 0, 0, 0], ["Au", "2b", 0, 0, 0.5], ["Au", "2c", 0, 0.5, 0.25], ["Zn", "2d", 0, 0.5, 0.75]], "relaxed_in": "r²SCAN", "starting_structure": "a calculated one from the Alexandria database"}, "values": {"mean_charges_e": {"Cu": 0.3, "Au": -0.46, "Zn": 0.61}, "mean_basin_volumes_Å3": {"Cu": 11.7, "Au": 18.8, "Zn": 11.4}}, "ground_state": {"method": "r²SCAN", "program": "our DFT code", "energy_above_hull_meV_per_atom": 16, "magnetic_order": "none"}, "notes_on_the_results": {"notes": ["The remaining notes are on the crystal's structure and ground state.", "The crystal's relaxation began in space group Imm2 with 4 atoms in the primitive cell, and ended within 0.03 Å of the higher symmetry of space group I-4m2.", "The crystal lies 16 meV per atom above another structure of this formula, one from the Materials Project in space group Fm-3m."]}, "run_times": {"this_property": ["Our DFT code, r²SCAN single point with Bader charges (4 atoms, 3,840 k-points): 64 s on 4 vCPUs (Intel Xeon)."]}}